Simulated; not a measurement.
{"formula": "InAl7N8", "space_group": "Cm", "property": "a dopant's or impurity's charge states, levels and formation energy", "of": {"defect": "interstitial Ag"}, "series": ["Guests between the atoms in InAl7N8 (Cm)", "Ag between the atoms in different crystals"], "results": {"r²SCAN": {"method": {"name": "r²SCAN supercell at one k-point, searched from several starting structures in PBEsol, corrected for its size, and set against HSE06's band edges, with the energies of the states that are stable or nearly so from a larger supercell of 128 atoms", "program": "VASP 6.6.1 for the supercells and the alignment of the band edges, and our DFT code for the host's permittivities, gap in HSE06 and competing phases, with our own scripts for the search, the relaxations and the size correction", "known_error": "As it's run here, against 10 measured levels of interstitials (all in Si or Ge), this method was 0.08 eV off on average, or 7% of the gap (18% at worst), where guessing mid-gap is 27% off. Any that it didn't find in the gap (2) count as at its edge. That passed our mark. As it's run here, against 33 measured levels of 4d and 5d metals on a site (21 in Si or Ge), this method was 0.18 eV off on average, or 14% of the gap (35% at worst), and mostly too high, where guessing mid-gap is 26% off. Any that it didn't find in the gap (5) count as at its edge. That passed our mark. The tests of the method as it's run here weren't blind: the calculation, and our rules for which values count, were refined after results on those cases had been seen, though nothing was fitted to them. Formation energies were checked only for 8 interstitial 3d metals in Si, and were 0.43 eV (16%) from measured ones on average, and mostly too low.", "formation_energies": "They are VASP's, all lowered by 0.03 eV, which is our DFT code's difference from it on single points at a charge of +1, each with its own elements. That is because VASP's PAW files here are lighter."}, "values": {"host_band_gap_in_HSE06_eV": 4.53, "stable_charges": [1, 0], "further_charges_may_be_stable": true, "transition_levels": [{"charges": "+1/0", "above_valence_band_eV": null, "below_conduction_band_eV": null}], "formation_energy_with_fermi_level_at_valence_band_top_eV": {"+1": 3.87, "0": null, "-1": 12.94}, "formation_energy_with_fermi_level_in_mid_gap_eV": 6.13, "growth_for_these_energies": {"chemical_potentials_from_elements_at_0_K_eV": {"Ag": -0.19}, "in_equilibrium_with": ["the phases into which the crystal would decompose, in its place", "elemental In", "solid AgIn₂ (structure by analogy)", "solid InN from the Materials Project"]}, "unpaired_electrons": {"+1": 0, "0": 1}}, "bader_charges": {"method": "Bader's partition of r²SCAN's density in our DFT code, on VASP's structures and spins, in units of e. They are usually much smaller than formal charges.", "by_the_cell's_charge": {"+2": {"guest": 0.28, "nearest_neighbours": [{"element": "Al", "count": 1, "mean_charge": 2.49, "in_the_perfect_crystal": 2.5}, {"element": "N", "count": 5, "mean_charge": -2.18, "in_the_perfect_crystal": -2.4}]}, "+1": {"guest": 0.13, "nearest_neighbours": [{"element": "Al", "count": 1, "mean_charge": 2.49, "in_the_perfect_crystal": 2.5}, {"element": "N", "count": 3, "mean_charge": -2.15, "in_the_perfect_crystal": -2.34}]}}}, "second_code": {"method": "Our DFT code repeated the stable states in r²SCAN as single points on VASP's structures and spins, with its own PAW files and its own energies of the elements. It then searched each for a lower electronic state, with the spin free and the atoms held. The structures, the band edges, any change in a larger supercell and any hydrogen-like estimate are taken from the first calculation, so those aren't checked. For a localised carrier only the closed shell at its structure was repeated, since its energy is taken from that.", "formation_energy_from_the_elements_in_mid_gap": {"VASP_eV": 5.97, "dft_eV": 5.94, "difference_as_percent": -0.5}, "search_by_charge": {"+2": "It found no state more than 0.05 eV lower.", "+1": "It found no state more than 0.05 eV lower."}}}, "HSE06": {"method": {"name": "HSE06 supercell at one k-point, with the atoms relaxed from where r²SCAN left them after a search in PBEsol, and also from where the other hybrid did, and corrected for its size, with r²SCAN's changes of energy in a larger supercell of 128 atoms", "program": "Our DFT code, after the semilocal runs in VASP 6.6.1, with our own scripts for the search, the relaxations and the size correction", "known_error": "As it's run here, against 9 measured levels of interstitials (all in Si or Ge), this method was 0.13 eV off on average, or 12% of the gap (28% at worst), where guessing mid-gap is 26% off. Any that it didn't find in the gap (2) count as at its edge. That missed our pass mark, since it lacked over a fifth of the levels. It gave no value for 1 more. As it's run here, against 33 measured levels of 4d and 5d metals on a site (21 in Si or Ge), this method was 0.12 eV off on average, or 10% of the gap (32% at worst), and mostly too high, where guessing mid-gap is 26% off. Any that it didn't find in the gap (6) count as at its edge. That passed our mark. The tests of the method as it's run here weren't blind: the calculation, and our rules for which values count, were refined after results on those cases had been seen, though nothing was fitted to them."}, "values": {"host_band_gap_eV": 4.54, "stable_charges": [2, 1, -1], "further_charges_may_be_stable": true, "transition_levels": [{"charges": "+2/+1", "above_valence_band_eV": 0.28, "below_conduction_band_eV": 4.26}, {"charges": "+1/-1", "above_valence_band_eV": 4.47, "below_conduction_band_eV": 0.07}], "capture_of_a_carrier": {"charge_before": 2, "captures": "electron", "zero_phonon_line_eV": 4.26, "relaxation_energy_eV": 0.53, "mean_phonon_energy_meV": 73, "huang_rhys_factor": 7.3, "classical_barrier_to_nonradiative_capture_eV": 6.59, "emission_peak_if_radiative_eV": 3.73, "emission_width_at_300_K_eV": 0.49}}}, "DD-RSH-CAM": {"method": {"name": "DD-RSH-CAM supercell at one k-point, with the atoms relaxed from where r²SCAN left them after a search in PBEsol, and corrected for its size, with r²SCAN's changes of energy in a larger supercell of 128 atoms", "program": "Our DFT code, after the semilocal runs in VASP 6.6.1, with our own scripts for the search, the relaxations and the size correction", "known_error": "As it's run here, against 9 measured levels of interstitials (all in Si or Ge), this method was 0.23 eV off on average, or 20% of the gap (54% at worst), and mostly too high, where guessing mid-gap is 26% off. Any that it didn't find in the gap (2) count as at its edge. That missed our pass mark, since it lacked over a fifth of the levels. It gave no value for 1 more. As it's run here, against 31 measured levels of 4d and 5d metals on a site (21 in Si or Ge), this method was 0.17 eV off on average, or 13% of the gap (32% at worst), and mostly too high, where guessing mid-gap is 25% off. Any that it didn't find in the gap (6) count as at its edge. That passed our mark. It gave no value for 2 more. The tests of the method as it's run here weren't blind: the calculation, and our rules for which values count, were refined after results on those cases had been seen, though nothing was fitted to them."}, "values": {"host_band_gap_eV": 5.22, "stable_charges": [2, 1, -1], "further_charges_may_be_stable": true, "transition_levels": [{"charges": "+2/+1", "above_valence_band_eV": 0.79, "below_conduction_band_eV": 4.42}, {"charges": "+1/-1", "above_valence_band_eV": 5.04, "below_conduction_band_eV": 0.17}], "capture_of_a_carrier": {"charge_before": 2, "captures": "electron", "zero_phonon_line_eV": 4.42, "relaxation_energy_eV": 0.61, "mean_phonon_energy_meV": 71, "huang_rhys_factor": 8.5, "classical_barrier_to_nonradiative_capture_eV": 5.97, "emission_peak_if_radiative_eV": 3.81, "emission_width_at_300_K_eV": 0.52}}}}, "formation_energy_from_the_elements_in_mid_gap": {"about": "The guest comes from its element at 0 K, and any atom that it replaces returns to its own, so no compound limits their chemical potentials. The Fermi level is in the middle of HSE06's gap, and each method has its own lowest charge there. The elements have r²SCAN's structures and magnetic orders in each method, but for weak moments and moves worth under 0.05 eV, and any change that r²SCAN found in a larger supercell is added in each. Unless it's noted otherwise, the r²SCAN and rev-vdW-DF2 values are VASP's, shifted by our DFT code's difference from it on single points in r²SCAN. The HSE06 value comes from the same code and supercells as its levels, with no dispersion forces. The rev-vdW-DF2 value comes from single points in VASP on r²SCAN's structures and spins, at each charge within 0.5 eV of the lowest in r²SCAN. HSE06's and rev-vdW-DF2's formation energies haven't been checked against measurements.", "r²SCAN": {"program": "VASP, shifted towards our DFT code", "charge": 1, "energy_eV": 5.94}, "HSE06": {"program": "our DFT code", "charge": 1, "energy_eV": 5.92, "by_charge_with_fermi_level_at_valence_band_top_eV": {"+2": 3.37, "+1": 3.65, "−1": 12.6}}, "rev-vdW-DF2": {"program": "VASP, shifted towards our DFT code", "charge": 1, "energy_eV": 6.04}, "agreement": {"on_the_sign": "they agree", "spread_eV": 0.12, "spread_as_percent_of_the_mean_size": 2}}, "explaining_quantities": {"about": "These are for the first supercell, and the charges that came out stable, except those whose energy is only an estimate. Each functional relaxes from the last one's structure, and stops once it's predicted to gain under 8 meV more (16 in r²SCAN, after its first step), so distances may be a few hundredths of an Å off its own minimum, or still the last one's. One k-point can split bonds that should be equal, by as much as 6% for a soft centre in a narrow gap, and so a splitting of that size doesn't show a real distortion. A guest's move off its site may be false too. Orbitals are Kohn–Sham ones at the supercell's one k-point, which misses the band edges, and count from that functional's own valence-band top with no correction for the cell's charge, so they aren't transition levels. The nearest atoms needn't all be bonded.", "host_band_edges_on_r²SCAN's_structure_with_the_mean_potentials_aligned": {"r²SCAN": {"valence_band_top_eV": 0.0, "conduction_band_bottom_eV": 3.81}, "HSE06": {"valence_band_top_eV": -0.63, "conduction_band_bottom_eV": 3.9}}, "host_static_permittivity_in_r²SCAN_principal_values": [8.3, 8.3, 9.5], "r²SCAN": {"moments_and_shares": "within VASP's atomic spheres", "by_charge": {"+2": {"is_settled": false, "nearest_atoms_Å": {"N": [2.06, 2.31, 2.33, 2.45, 2.47], "Al": [2.32, 2.52, 2.53, 2.55, 2.56]}, "largest_move_of_a_host_atom_Å": 1.04, "the_cell's_moment_μB": 1, "moment_on_the_guest_μB": 0.14, "highest_filled_orbital": {"eV": -0.03, "percent_on_the_guest": 21}, "lowest_empty_orbital": {"eV": 0.38, "percent_on_the_guest": 23}}, "+1": {"nearest_atoms_Å": {"N": [2.04, 2.32, 2.33], "Al": [2.26, 2.5, 2.51]}, "largest_move_of_a_host_atom_Å": 1.07, "the_cell's_moment_μB": 0, "highest_filled_orbital": {"eV": 0.22, "percent_on_the_guest": 24}, "lowest_empty_orbital": {"eV": 4.32, "percent_on_the_guest": 12}}, "0": {"is_settled": false, "nearest_atoms_Å": {"N": [2.08, 2.48, 2.48, 2.55, 2.55], "Al": [2.25, 2.47, 2.48, 2.6]}, "largest_move_of_a_host_atom_Å": 1.02, "percent_of_the_trapped_carrier_on_the_guest": 32}}}, "HSE06": {"moments_and_shares": "Hirshfeld's and Voronoi's, in our DFT code", "by_charge": {"+2": {"nearest_atoms_Å": {"N": [2.05, 2.3, 2.31, 2.44, 2.45], "Al": [2.34, 2.53, 2.54, 2.54, 2.55]}, "largest_move_of_a_host_atom_Å": 1.06, "the_cell's_moment_μB": 1, "moment_on_the_guest_μB": 0.15, "highest_filled_orbital": {"eV": -0.06, "percent_on_the_guest": 14}, "lowest_empty_orbital": {"eV": 1.15, "percent_on_the_guest": 16}}, "+1": {"nearest_atoms_Å": {"N": [2.03, 2.3, 2.31], "Al": [2.28, 2.52, 2.52]}, "largest_move_of_a_host_atom_Å": 1.08, "the_cell's_moment_μB": 0, "highest_filled_orbital": {"eV": 0.22, "percent_on_the_guest": 16}, "lowest_empty_orbital": {"eV": 5.14, "percent_on_the_guest": 6}}}}, "DD-RSH-CAM": {"moments_and_shares": "Hirshfeld's and Voronoi's, in our DFT code", "by_charge": {"+2": {"nearest_atoms_Å": {"N": [2.07, 2.31, 2.31, 2.43, 2.44], "Al": [2.34, 2.53, 2.53, 2.54, 2.54]}, "largest_move_of_a_host_atom_Å": 1.05, "the_cell's_moment_μB": 1, "moment_on_the_guest_μB": 0.12, "highest_filled_orbital": {"eV": -0.12, "percent_on_the_guest": 10}, "lowest_empty_orbital": {"eV": 2.23, "percent_on_the_guest": 14}}, "+1": {"nearest_atoms_Å": {"N": [2.04, 2.3, 2.31, 2.54, 2.55], "Al": [2.28, 2.52, 2.53]}, "largest_move_of_a_host_atom_Å": 1.08, "the_cell's_moment_μB": 0, "highest_filled_orbital": {"eV": 0.22, "percent_on_the_guest": 14}, "lowest_empty_orbital": {"eV": 5.93, "percent_on_the_guest": 5}}}}}, "structure": {"host": {"relaxed_in": "r²SCAN", "relaxed_by": "our DFT code", "cell": {"a": 10.17, "b": 6.315, "c": 7.464, "beta": 132.77}, "sites": [["In", "2a", 0, 0, 0], ["Al", "2a", 0.0872, 0, 0.6678], ["Al", "2a", 0.5008, 0, 0.0076], ["Al", "2a", 0.5767, 0, 0.6676], ["Al", "4b", 0.2497, 0.2528, 0.5039], ["Al", "4b", 0.3373, 0.2498, 0.1753], ["N", "2a", 0.2086, 0, 0.0022], ["N", "2a", 0.277, 0, 0.6695], ["N", "2a", 0.6919, 0, 0.0059], ["N", "2a", 0.7506, 0, 0.6437], ["N", "4b", 0.0273, 0.2674, 0.1858], ["N", "4b", 0.439, 0.2528, 0.5054]], "starting_structure": "an ordered model of a disordered alloy, made by putting other elements into a structure from the Materials Project or the Crystallography Open Database and relaxing it with the learned potential PET-OMat"}, "defect_in_r²SCAN": {"supercell_vectors_Å": [[-5.07, 6.315, 5.478], [5.07, 6.315, -5.478], [-5.1, 6.315, -5.481]], "the_16_nearest_atoms_from_the_guest_by_charge_Å": {"+2, not settled": [["N", 1.71, -0.02, -1.15], ["N", -1.76, 1.5, -0.06], ["Al", -1.99, -0.02, -1.19], ["N", -1.75, -1.53, -0.07], ["N", 0.99, 1.54, 1.62], ["N", 0.99, -1.58, 1.62], ["Al", 1.86, 1.69, -0.14], ["Al", 1.85, -1.72, -0.13], ["Al", -1.03, 1.6, 1.7], ["Al", -1.02, -1.63, 1.7], ["N", -1.63, -0.02, 2.42], ["Al", 1.68, -0.02, 2.56], ["In", -0.92, 3.1, -1.11], ["N", -1.65, -0.02, -3.0], ["Al", 1.63, -0.02, -3.04], ["In", -0.92, -3.14, -1.11]], "+1": [["N", 1.76, -0.01, -1.03], ["Al", -1.99, -0.01, -1.08], ["N", -1.76, 1.5, 0.06], ["N", -1.76, -1.52, 0.05], ["Al", 1.88, 1.65, -0.04], ["Al", 1.88, -1.67, -0.04], ["N", 1.02, 1.56, 1.74], ["N", 1.02, -1.58, 1.74], ["Al", -0.98, 1.59, 1.79], ["Al", -0.97, -1.61, 1.79], ["N", -1.61, -0.01, 2.53], ["Al", 1.7, -0.01, 2.66], ["N", -1.66, -0.01, -2.9], ["Al", 1.69, -0.01, -2.89], ["In", -0.88, 3.09, -1.0], ["In", -0.88, -3.11, -1.0]], "0, not settled": [["N", 1.82, 0.0, -1.02], ["Al", -2.01, 0.0, -1.01], ["Al", 1.83, 1.66, -0.03], ["Al", 1.83, -1.66, -0.03], ["N", -1.92, -1.57, 0.12], ["N", -1.92, 1.57, 0.12], ["N", 0.97, 1.56, 1.76], ["N", 0.97, -1.57, 1.76], ["Al", -1.05, 1.57, 1.79], ["Al", -1.05, -1.58, 1.79], ["N", -1.69, 0.0, 2.58], ["Al", 1.63, 0.0, 2.68], ["Al", 1.65, 0.0, -2.87], ["In", -0.93, 3.04, -0.96], ["In", -0.93, -3.04, -0.96], ["N", -1.76, 0.0, -2.89]]}}}, "notes": {"on all the methods": ["Charges from +5 to −1 were calculated, in a supercell of 64 atoms whose images lie 9.8 Å apart. There, at one mean-value k-point, away from Γ, VASP relaxed 239 defect structures with PBEsol, and then, with r²SCAN, the best at each charge that the defect held. A relaxation stops, often at its first step in the second functional, once it is predicted to gain under 4 meV more in the first or 8 meV in the second (16 after its first step), and that gain is counted. One that runs out of steps may have up to 50 meV left. The size correction (after Kumagai and Oba) uses a static permittivity of 8.3 to 9.5 by axis. Of the structures in PBEsol, 120 began from random places, at charges of +3, +2, +1, 0 and −1, and five of these came to no usable end. An earlier best structure at each such charge was also relaxed further in PBEsol, towards a tolerance of 0.2 meV. Where PBEsol left other forms near the best there, the lowest few were relaxed in r²SCAN too. Last, eight in PBEsol began from the best structure of a nearby charge. That stage, with its finds carried to nearby charges, lowered the first supercell's own state by 0.19 eV at +3. Since the first supercell's size can decide between close structures, two more of them, at charges of +1 and 0, were relaxed in r²SCAN in a larger one too. No clearly lower state came of that.", "Only its likeliest places and some random ones were calculated, so a lower one may have been missed.", "A guest that takes a host atom's site, and leaves that atom between the others, can count as this defect too, but the search often misses such forms. The values aren't compared with those of the two as separate defects, which may cost less.", "Only the nearest neighbours are listed, so longer bonds may be left out.", "Every value leaves out spin–orbit coupling, which in r²SCAN hardly changes the host's gap.", "The host was relaxed with its symmetry kept. On a coarser k-mesh that both codes took, VASP's gap with the supercell's PAW files differs from our DFT code's in HSE06 by −0.011 eV (−0.2%), and in DD-RSH-CAM by −0.041 eV (−0.8%). The conduction-band bottom is set by our DFT code's gap, so depths below it from VASP's cells would change by as much against VASP's own.", "DD-RSH-CAM's share of exact exchange comes from the electronic permittivity in r²SCAN, and wasn't made self-consistent. Fitted to the screening in the random-phase approximation on r²SCAN's bands, its inverse range is 1.43 Å⁻¹.", "The search can still miss a lower structure. In 91 settled defects of a random sample, twelve further random starting structures at each charge that they held lowered the least energy at some Fermi level by over 0.1 eV in 11, in r²SCAN's first supercell. The median of those falls was 0.4 eV (17% of the gap), and the largest 1.9 eV. Counting unstable charges too, 27 of 424 states fell by over 0.1 eV. This record's search had one more round than was tested there, and how often that still misses a structure wasn't measured.", "At a charge of +3, the search's last stage replaced its earlier state, for a gain of under 0.5 eV. That earlier state could still be the lower in a larger supercell or a hybrid.", "To scale any error here, 0.1 eV is 2.2% of this crystal's gap in HSE06. The tests and other runs of ours that the methods' notes cite mostly used earlier builds of the programs."], "on r²SCAN": ["Aligned by the mean electrostatic potential, HSE06's valence-band top lies 0.63 eV below r²SCAN's, and its conduction-band bottom 0.09 eV above r²SCAN's, whose gap is 3.81 eV with the supercell's settings. Unless it is said below, a deep level stays put while those edges move, so its depth changes by that edge's shift.", "With r²SCAN, VASP also relaxed the states that are stable or nearly so in a larger supercell, of 128 atoms whose images lie 12.0 Å apart, and corrected them likewise. That changed their energies by −0.04 eV at +3, −0.03 eV at +2, +0.20 eV at +1, +0.29 eV at 0, +0.33 eV at 0 with the electron trapped, +0.33 eV at 0 with the electron trapped in another way and +0.42 eV at −1. The results include those changes, while the structures and the relaxation that follows a capture are the first cell's. Any other charge takes the change of the nearest one that was repeated without a trapped carrier. Counting from the valence-band top, the first cell alone gave (+2/+1) at 0.32 eV; (+1/0) at 4.19 eV. Not all of that is settled. A still larger cell might move (+2/+1), (+1/0) and the formation energy by up to as much again, either way.", "It isn't known whether the defect can turn negative. It isn't clear whether one of its orbitals shifts with a band edge from r²SCAN to HSE06, which leaves its level (+2/+1) unsettled.", "At a charge of +2, with one unpaired electron and 55% of the atoms' spin on one N and one Ag, it has 5 N at 2.06 to 2.47 Å and 1 Al at 2.32 Å, and one Al atom has moved 1.0 Å away from it. At a charge of 0 the defect has the localised electron. 32% of its orbital is on one Ag, with 32% in all on three N nearby. The Ag's 5 bonds to N, of 2.04 to 2.56 Å, change by between −0.01 and +0.17 Å.", "By these energies the crystal can't form from N₂ at 1000 K and 1 bar (−1.03 eV for N), so, of the growths that its competing phases allow, the one that needs the least of that gas is taken, whether or not it is the best. These energies put the crystal 45 meV per atom above its competing phases of other formulas, so it is taken as level with them, which narrows the chemical potentials' range or fixes them. From its element at 0 K, whatever else that would form, it costs 0.19 eV less.", "At a charge of +2 the defect can capture an electron from the conduction-band bottom, which frees 3.98 eV. Its luminescence isn't settled, since its level (+2/+1) turns on whether one of its orbitals moves with a band edge, which is in doubt, so these numbers are only for information. The atoms then move, by 1.5 amu^½ Å in mass-weighted distance, and give 0.45 eV to phonons, so the emission peaks at 3.53 eV. Of that relaxation, 0.19 eV is the correction for the cell's size, mostly for the ions' polarisation beyond it. The motion and its forces are only those within the cell. By the forces that set off that motion, the phonons' mean energy is 73 meV, and so the Huang–Rhys factor is 6.1. That makes the band 0.43 eV wide at half its height in the cold, and 0.45 eV at 300 K. The two states' parabolas cross 7.0 eV up, which is the classical barrier to capture without light. Any error in HSE06's gap passes into these energies.", "Where Ag has a partly filled d or f shell, its levels are less sure, since r²SCAN misplaces such a shell.", "The energy at a charge of +2 turns on whether one of its orbitals shifts with a band edge from r²SCAN to HSE06, so neither that nor its levels are settled. At a charge of 0 the electron is loosely trapped. In our tests such ones came out up to 1.1 eV deeper than in HSE06, so that charge's energy and levels aren't settled. Whether a charge more positive than +1 is stable isn't known, since that turns on an energy that this method can't give.", "These numbers aren't settled, and are only for information. With the Fermi level at the valence-band top, the formation energy came out at 5.28 eV at a charge of +5, 4.26 eV at +4, 3.56 eV at +3, 3.31 eV at +2 and 8.18 eV at 0. A localised carrier's energy is from an orbital of the distorted cell without it, and moves with its band edge from r²SCAN to HSE06. Counted from the valence-band top, the runs put the level (+2/+1) at 0.55 eV and the level (+1/0) at 4.31 eV.", "HSE06 often makes so wide a gap too narrow, by a few tenths of an eV or, in the widest, by over 2 eV, so levels may lie further from one edge or both than is given, and one just inside the true gap may be missed. The edges' error also passes into the formation energies of charged states, and of those with a shallow or localised carrier.", "The chemical potentials rest on energies at 0 K in r²SCAN, by our DFT code, of the elements, the host and any competing phases, each relaxed within its symmetry and searched for lower magnetic states in small cells. Those phases were picked from lists of known and predicted crystals by earlier calculations and learned potentials' estimates, so one may have been missed. Unmeasured cells that seem to be only the host with a little of the guest weren't counted."], "on HSE06": ["Our DFT code then relaxed the perfect cell and eleven of the defect's structures in HSE06, on the same lattice. The perfect cell's atoms moved by up to 0.01 Å, which gained 0.01 eV, and the defect's structures were given the same moves beforehand. The valence-band top and the gap of 4.54 eV are HSE06's by our DFT code for the crystal's own cell, whose atoms were relaxed likewise, but on a k-mesh and with its symmetry kept. That widened the gap by 0.01 eV.", "At each structure's end our DFT code searched for a lower electronic state, with the net spin free. The atoms were held in that search, so it can miss a state that is lower only once they have moved. At a charge of +5 the state that counts is that search's, with opposed moments and no net spin, and lies 0.07 eV below the state with no net spin from which the search began, which is part of its gain on relaxing.", "At a charge of +4 the defect was also relaxed from the structure and spin that it has in DD-RSH-CAM, which gave no clearly lower state that it holds tightly. At a charge of −1 the defect was also relaxed from the structure and spin that it has in DD-RSH-CAM, which gave the state that counts, whose gain on relaxing is from there.", "With r²SCAN, VASP also relaxed the states that are stable or nearly so in a larger supercell, of 128 atoms whose images lie 12.0 Å apart, and corrected them likewise. That changed their energies by −0.04 eV at +3, −0.03 eV at +2, +0.20 eV at +1, +0.33 eV at 0 and +0.42 eV at −1. HSE06 wasn't run in that cell, and its energies at those charges are given the same changes. A still larger cell might move a level by up to as much again, either way. Any other charge takes the change of the nearest one that was repeated without a trapped carrier. Where its own electron is spread and not trapped, that state takes the change of the one without it.", "As the Fermi level rises through the gap, the defect's charge goes from +2 to +1, then −1. (+2/+1) lies 0.28 eV above the valence-band top and 4.26 eV below the conduction-band bottom. (+1/−1) lies 4.47 eV above the valence-band top and 0.07 eV below the conduction-band bottom. It takes more than one electron at once, but there the charge 0 lies 0.01 eV higher by a hydrogen-like estimate, so near that a negative U isn't shown.", "Counting from the valence-band top, the study from r²SCAN's energies, in HSE06's gap of 4.53 eV on r²SCAN's structure, has (+2/+1) at 0.55 eV; (+1/0) at 4.31 eV. That study's energy at a charge of 0 isn't plain r²SCAN's, whose self-interaction tends to spread a carrier. The trapped electron's energy is taken from its orbital, as calculated in the same structure without that carrier. Not all of that study's levels are settled.", "At a charge of +1, it has 3 N at 2.03 to 2.31 Å and 1 Al at 2.28 Å, and one Al atom has moved 1.1 Å away from it.", "The defect's own relaxation in HSE06 gained 0.12 eV at +5, 0.04 eV at +4, 0.02 eV at +3, 0.02 eV at +2, 0.01 eV at +1, 0.01 eV at 0 and 0.01 eV at −1.", "At a charge of +2 the defect can capture an electron from the conduction-band bottom, which frees 4.26 eV. The atoms then move, by 1.6 amu^½ Å in mass-weighted distance, and give 0.53 eV to phonons, so the emission peaks at 3.73 eV. Of that relaxation, 0.20 eV is the correction for the cell's size, mostly for the ions' polarisation beyond it. The motion and its forces are only those within the cell. By the forces that set off that motion, the phonons' mean energy is 73 meV, and so the Huang–Rhys factor is 7.3. That makes the band 0.46 eV wide at half its height in the cold, and 0.49 eV at 300 K. The two states' parabolas cross 6.6 eV up, which is the classical barrier to capture without light. Any error in HSE06's gap passes into these energies. Stiff modes rule the phonons' mean energy, so the Huang–Rhys factor is a lower bound. This isn't the light of a transition within Ag's own d or f shells, which wasn't calculated. This hybrid's light, as it's calculated here, wasn't checked against measurement.", "Where Ag has a partly filled d or f shell, its levels are less sure, since its starting structures and spins come from semilocal functionals, and a hybrid too can misplace such a shell. That near the valence-band top, and at so high a charge, (+2/+1) may not lie in the gap at all, given the error of the correction for the cell's size.", "No starting structure put a second electron into the first one's distortion, so a state with two may lie lower than any here, which would deepen its level or add one.", "A charge of 0 came out stable in r²SCAN, and here its energy is only an estimate, so the level that skips it may be false.", "The level (+1/−1) lies so near the conduction-band bottom that the charge −1 may not be stable. HSE06 often makes so wide a gap too narrow, by a few tenths of an eV or, in the widest, by over 2 eV, so levels may lie further from one edge or both than is given, and one just inside the true gap may be missed.", "The search can miss holes that are trapped on separate anions, and the hybrid was given a further start for them only where its notes say so, on one choice of atoms. So a state with several holes may lie lower than any here, by some tenths of an eV or more, which would move or add levels on the valence band's side."], "on DD-RSH-CAM": ["Our DFT code then relaxed the perfect cell and nine of the defect's structures in DD-RSH-CAM, on the same lattice. The perfect cell's atoms moved by up to 0.01 Å, which gained 0.01 eV, and the defect's structures were given the same moves beforehand. The valence-band top and the gap of 5.22 eV are DD-RSH-CAM's by our DFT code for the crystal's own cell, whose atoms were relaxed likewise, but on a k-mesh and with its symmetry kept. That widened the gap by 0.01 eV. DD-RSH-CAM's share of exact exchange falls from 100% at short range to 22% at long range, which is the inverse of the crystal's electronic permittivity, and is half way between at 0.3 Å.", "At each structure's end our DFT code searched for a lower electronic state, with the net spin free. The atoms were held in that search, so it can miss a state that is lower only once they have moved. At a charge of +5 the state that counts is that search's, with opposed moments and no net spin, and lies 0.52 eV below the state with no net spin from which the search began, which is part of its gain on relaxing. At a charge of −1 the state that counts is that search's, with no net spin, and lies 0.41 eV below the state with two unpaired electrons from which the search began, which is part of its gain on relaxing.", "With r²SCAN, VASP also relaxed the states that are stable or nearly so in a larger supercell, of 128 atoms whose images lie 12.0 Å apart, and corrected them likewise. That changed their energies by −0.04 eV at +3, −0.03 eV at +2, +0.20 eV at +1, +0.33 eV at 0 and +0.42 eV at −1. DD-RSH-CAM wasn't run in that cell, and its energies at those charges are given the same changes. A still larger cell might move a level by up to as much again, either way. Any other charge takes the change of the nearest one that was repeated without a trapped carrier. Where its own electron is spread and not trapped, that state takes the change of the one without it.", "As the Fermi level rises through the gap, the defect's charge goes from +2 to +1, then −1. (+2/+1) lies 0.79 eV above the valence-band top and 4.42 eV below the conduction-band bottom. (+1/−1) lies 5.04 eV above the valence-band top and 0.17 eV below the conduction-band bottom. It takes more than one electron at once, but there the charge 0 lies 0.09 eV higher, so near that a negative U isn't shown.", "Counting from the valence-band top, the study from r²SCAN's energies, in HSE06's gap of 4.5 eV, has (+2/+1) at 0.55 eV; (+1/0) at 4.31 eV. That puts (+2/+1) 3.98 eV and (+1/0) 0.22 eV below HSE06's conduction-band bottom. That study's energy at a charge of 0 isn't plain r²SCAN's, whose self-interaction tends to spread a carrier. The trapped electron's energy is taken from its orbital, as calculated in the same structure without that carrier. Not all of that study's levels are settled.", "At a charge of +1, it has 3 N at 2.04 to 2.31 Å and 1 Al at 2.28 Å, and one Al atom has moved 1.1 Å away from it.", "The defect's own relaxation in DD-RSH-CAM gained 0.58 eV at +5, 0.23 eV at +4, 0.04 eV at +3, 0.03 eV at +2, 0.01 eV at +1, 0.02 eV at 0 and 0.45 eV at −1.", "At a charge of +2 the defect can capture an electron from the conduction-band bottom, which frees 4.42 eV. The atoms then move, by 1.9 amu^½ Å in mass-weighted distance, and give 0.61 eV to phonons, so the emission peaks at 3.81 eV. Of that relaxation, 0.21 eV is the correction for the cell's size, mostly for the ions' polarisation beyond it. The motion and its forces are only those within the cell. By the forces that set off that motion, the phonons' mean energy is 71 meV, and so the Huang–Rhys factor is 8.5. That makes the band 0.49 eV wide at half its height in the cold, and 0.52 eV at 300 K. The two states' parabolas cross 6.0 eV up, which is the classical barrier to capture without light. Any error in DD-RSH-CAM's gap passes into these energies. Stiff modes rule the phonons' mean energy, so the Huang–Rhys factor is a lower bound. This isn't the light of a transition within Ag's own d or f shells, which wasn't calculated. This hybrid's light, as it's calculated here, wasn't checked against measurement.", "Where Ag has a partly filled d or f shell, its levels are less sure, since its starting structures and spins come from semilocal functionals, and a hybrid too can misplace such a shell.", "No starting structure put a second electron into the first one's distortion, so a state with two may lie lower than any here, which would deepen its level or add one.", "The search can miss holes that are trapped on separate anions, and the hybrid was given a further start for them only where its notes say so, on one choice of atoms. So a state with several holes may lie lower than any here, by some tenths of an eV or more, which would move or add levels on the valence band's side."]}, "run_times": ["HSE06 single point, with a search for lower states, in our DFT code, 2 runs (64 to 65 atoms): 63 to 89 s each on 8 vCPUs (AMD EPYC).", "HSE06 relaxation, with a search for lower states, in our DFT code, 12 runs (64 to 65 atoms): 68 to 1,839 s each on 8 vCPUs (AMD EPYC, Intel Xeon).", "HSE06 band edges of the host in our DFT code (16 atoms): 20 s on 16 vCPUs (AMD EPYC).", "HSE06 relaxation of the host's own cell in our DFT code (16 atoms): 82 s on 8 vCPUs (Intel Xeon).", "HSE06 band edges of the host in our DFT code (16 atoms): 69 s on 8 vCPUs (Intel Xeon).", "DD-RSH-CAM single point, with a search for lower states, in our DFT code, 2 runs (64 to 65 atoms): 65 to 201 s each on 8 vCPUs (AMD EPYC).", "DD-RSH-CAM relaxation, with a search for lower states, in our DFT code, 10 runs (64 to 65 atoms): 85 to 1,533 s each on 8 vCPUs (AMD EPYC, Intel Xeon).", "DD-RSH-CAM band edges of the host in our DFT code (16 atoms): 29 s on 16 vCPUs (AMD EPYC).", "DD-RSH-CAM relaxation of the host's own cell in our DFT code (16 atoms): 123 s on 8 vCPUs (Intel Xeon).", "DD-RSH-CAM band edges of the host in our DFT code (16 atoms): 55 s on 8 vCPUs (Intel Xeon).", "HSE06 single point of a reference in our DFT code (1 atoms): 20 s on 8 vCPUs (AMD EPYC).", "r²SCAN single point, with a search for lower states, in our DFT code, 4 runs (64 to 65 atoms): 17 to 48 s each on 8 vCPUs (AMD EPYC).", "r²SCAN single point of a reference in our DFT code (1 atoms): 7 s on 8 vCPUs (AMD EPYC)."]}